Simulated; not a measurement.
{"material": "amorphous Zr₀.₉Ga₀.₁O₁.₉₅ on GaN", "family": "amorphous insulators on GaN and silicon carbide", "design": {"channel": "GaN", "host": "Zr", "guest": "Ga", "share": 0.1, "nitrogen": 0}, "what": "one periodic stack of amorphous Zr₀.₉Ga₀.₁O₁.₉₅ and GaN(0001), with two interfaces", "formula": "Ga124Zr33H18N120O81", "method": "Quenched from the melt with the learned potential PET-MAD, and partly relaxed in r²SCAN with the channel's inner planes held. The barriers use this stack's line-up, HSE06 edges for the channel, and dielectric-dependent PBE0 edges for the vibrating glass. The channel is two mirrored halves, whose backs are capped with hydrogen and face each other across a gap.", "check_against_measurements": {"summary": "Barriers for holes were compared with 18 photoemission values from three groups, mostly of simple oxides on GaN. A change of insulator within one group's values was 0.63 eV off, against 1.03 eV for predicting no change, but among the metal oxides alone it was hardly better than predicting no change. Barriers for electrons failed the same check (1.6 eV off, no better than no change), and oxynitrides, the interface's own dipole and the other properties are unchecked.", "properties": {"barrier for holes": {"bar": "missed, with an error in a change of 0.63 eV, where 0.5 was allowed and predicting no change gives 1.03", "least_change_taken_as_resolved": "0.65 eV"}}, "failed": {"barrier for electrons": "an error in a change of 1.63 eV, against a bar of 0.50 and 1.60 for predicting no change"}}, "known_limit": "Against 12 measured cases on GaN and SiC, ten of this method's conduction edges were within about 0.8 eV, as often high as low. MgO's was about 3 eV too low, and that of an oxide of Al and Ti 1.5 eV too high. So a change in the barrier for electrons between insulators was no better than predicting none.", "caveats": ["By our own rule, a cell is partly crystallised if its cations' strongest Bragg peak is over half a perfect crystal's. Glassy ones have 0.15 to 0.4 of it, and some lie between.", "The hybrid's gaps of these glasses can miss those of real films by about 2 eV either way. Silica's is 9.9 eV against a measured 8.9 (Afanas'ev and Stesmans, 2000), and MgO's barriers on GaN are 2.3 eV for holes and 0.1 for electrons, against a measured 1.2 and 2.8 (Supardan and colleagues, 2019)."], "against_photoemission": "This very pair wasn't compared. In the check's ZrO₂ on GaN, the insulator's conduction edge over the channel's valence edge is 0.32 eV below one group's measured value, and the barrier for holes is 0.75 eV above one group's measured value. This design may miss by another amount.", "quench_ps": 13.8, "partly_crystallised": false, "strongest_bragg_peak_of_the_cations": 0.341, "barriers_ev": {"electrons": 1.499, "holes": 0.993}, "r2scan_gap_at_one_k_point_ev": 2.427, "largest_force_left_ev_angstrom": 0.103, "structure_from_learned_potential": {"lattice_angstrom": [[9.567, 5.524, 0.0], [-9.567, 5.524, 0.0], [0.0, 0.0, 44.81]], "sites_fractional": [["Ga", 0.99, 0.4955, 0.6244], ["Ga", 0.1694, 0.8372, 0.6257], ["Ga", 0.0006, 0.0051, 0.6246], ["Ga", 0.1665, 0.337, 0.6243], ["Ga", 0.329, 0.6667, 0.6247], ["Ga", 0.3371, 0.1674, 0.6252], ["Ga", 0.4951, 0.5022, 0.6245], ["Ga", 0.662, 0.8312, 0.6259], ["Ga", 0.5046, 0.003, 0.6272], ["Ga", 0.6647, 0.3427, 0.63], ["Ga", 0.8362, 0.6711, 0.6275], ["Ga", 0.8305, 0.1661, 0.6271], ["N", 0.1608, 0.6662, 0.6122], ["N", 0.3365, 0.0004, 0.6116], ["N", 0.1703, 0.17, 0.6117], ["N", 0.3304, 0.5027, 0.6101], ["N", 0.4973, 0.834, 0.6116], ["N", 0.5001, 0.337, 0.6118], ["N", 0.6681, 0.6676, 0.6127], ["N", 0.8301, 0.998, 0.6117], ["N", 0.6667, 0.1755, 0.6138], ["N", 0.8276, 0.503, 0.6119], ["N", 0.0016, 0.8367, 0.6122], ["N", 0.9958, 0.331, 0.6112], ["Ga", 0.1659, 0.6667, 0.5682], ["Ga", 0.3342, 1.0, 0.5682], ["Ga", 0.1676, 0.1672, 0.568], ["Ga", 0.333, 0.5002, 0.5673], ["Ga", 0.4998, 0.8338, 0.5681], ["Ga", 0.501, 0.3338, 0.5684], ["Ga", 0.6676, 0.6671, 0.5686], ["Ga", 0.8327, 0.9998, 0.5682], ["Ga", 0.6667, 0.1687, 0.5694], ["Ga", 0.8314, 0.4999, 0.5685], ["Ga", 1.0, 0.8332, 0.5684], ["Ga", 0.9989, 0.3325, 0.568], ["N", 0.0, 0.5, 0.5539], ["N", 0.1667, 0.8333, 0.5539], ["N", 0.0, 0.0, 0.5539], ["N", 0.1667, 0.3333, 0.5539], ["N", 0.3333, 0.6667, 0.5539], ["N", 0.3333, 0.1667, 0.5539], ["N", 0.5, 0.5, 0.5539], ["N", 0.6667, 0.8333, 0.5539], ["N", 0.5, 0.0, 0.5539], ["N", 0.6667, 0.3333, 0.5539], ["N", 0.8333, 0.6667, 0.5539], ["N", 0.8333, 0.1667, 0.5539], ["Ga", 0.0, 0.5, 0.5102], ["Ga", 0.1667, 0.8333, 0.5102], ["Ga", 0.0, 0.0, 0.5102], ["Ga", 0.1667, 0.3333, 0.5102], ["Ga", 0.3333, 0.6667, 0.5102], ["Ga", 0.3333, 0.1667, 0.5102], ["Ga", 0.5, 0.5, 0.5102], ["Ga", 0.6667, 0.8333, 0.5102], ["Ga", 0.5, 0.0, 0.5102], ["Ga", 0.6667, 0.3333, 0.5102], ["Ga", 0.8333, 0.6667, 0.5102], ["Ga", 0.8333, 0.1667, 0.5102], ["N", 0.1667, 0.6667, 0.4959], ["N", 0.3333, 1.0, 0.4959], ["N", 0.1667, 0.1667, 0.4959], ["N", 0.3333, 0.5, 0.4959], ["N", 0.5, 0.8333, 0.4959], ["N", 0.5, 0.3333, 0.4959], ["N", 0.6667, 0.6667, 0.4959], ["N", 0.8333, 1.0, 0.4959], ["N", 0.6667, 0.1667, 0.4959], ["N", 0.8333, 0.5, 0.4959], ["N", 0.0, 0.8333, 0.4959], ["N", 1.0, 0.3333, 0.4959], ["Ga", 0.1667, 0.6667, 0.4523], ["Ga", 0.3333, 1.0, 0.4523], ["Ga", 0.1667, 0.1667, 0.4523], ["Ga", 0.3333, 0.5, 0.4523], ["Ga", 0.5, 0.8333, 0.4523], ["Ga", 0.5, 0.3333, 0.4523], ["Ga", 0.6667, 0.6667, 0.4523], ["Ga", 0.8333, 1.0, 0.4523], ["Ga", 0.6667, 0.1667, 0.4523], ["Ga", 0.8333, 0.5, 0.4523], ["Ga", 0.0, 0.8333, 0.4523], ["Ga", 1.0, 0.3333, 0.4523], ["N", 0.0, 0.5, 0.438], ["N", 0.1667, 0.8333, 0.438], ["N", 0.0, 0.0, 0.438], ["N", 0.1667, 0.3333, 0.438], ["N", 0.3333, 0.6667, 0.438], ["N", 0.3333, 0.1667, 0.438], ["N", 0.5, 0.5, 0.438], ["N", 0.6667, 0.8333, 0.438], ["N", 0.5, 0.0, 0.438], ["N", 0.6667, 0.3333, 0.438], ["N", 0.8333, 0.6667, 0.438], ["N", 0.8333, 0.1667, 0.438], ["Ga", 0.0, 0.5, 0.3943], ["Ga", 0.1667, 0.8333, 0.3943], ["Ga", 0.0, 0.0, 0.3943], ["Ga", 0.1667, 0.3333, 0.3943], ["Ga", 0.3333, 0.6667, 0.3943], ["Ga", 0.3333, 0.1667, 0.3943], ["Ga", 0.5, 0.5, 0.3943], ["Ga", 0.6667, 0.8333, 0.3943], ["Ga", 0.5, 0.0, 0.3943], ["Ga", 0.6667, 0.3333, 0.3943], ["Ga", 0.8333, 0.6667, 0.3943], ["Ga", 0.8333, 0.1667, 0.3943], ["N", 0.1667, 0.6667, 0.38], ["N", 0.3333, 1.0, 0.38], ["N", 0.1667, 0.1667, 0.38], ["N", 0.3333, 0.5, 0.38], ["N", 0.5, 0.8333, 0.38], ["N", 0.5, 0.3333, 0.38], ["N", 0.6667, 0.6667, 0.38], ["N", 0.8333, 1.0, 0.38], ["N", 0.6667, 0.1667, 0.38], ["N", 0.8333, 0.5, 0.38], ["N", 0.0, 0.8333, 0.38], ["N", 1.0, 0.3333, 0.38], ["H", 0.3333, 1.0, 0.3573], ["H", 0.1667, 0.1667, 0.3573], ["H", 0.3333, 0.5, 0.3573], ["H", 0.5, 0.8333, 0.3573], ["H", 0.6667, 0.6667, 0.3573], ["H", 0.6667, 0.1667, 0.3573], ["H", 0.8333, 0.5, 0.3573], ["H", 0.0, 0.8333, 0.3573], ["H", 1.0, 0.3333, 0.3573], ["Ga", 0.9987, 0.4927, 0.9995], ["Ga", 0.1698, 0.8337, 0.9991], ["Ga", 0.9967, 0.9928, 0.9998], ["Ga", 0.1727, 0.3379, 0.0022], ["Ga", 0.3348, 0.665, 0.9997], ["Ga", 0.3342, 0.1642, 0.0004], ["Ga", 0.5038, 0.499, 0.0024], ["Ga", 0.6651, 0.8278, 0.9997], ["Ga", 0.502, 0.9963, 0.0012], ["Ga", 0.6666, 0.3274, 0.9989], ["Ga", 0.8339, 0.661, 0.9986], ["Ga", 0.8374, 0.1647, 0.0014], ["N", 0.1658, 0.6636, 0.0127], ["N", 0.3358, 0.9988, 0.0147], ["N", 0.1648, 0.1634, 0.0134], ["N", 0.3399, 0.5034, 0.0158], ["N", 0.5016, 0.8305, 0.0149], ["N", 0.5017, 0.3299, 0.0143], ["N", 0.6714, 0.6658, 0.0146], ["N", 0.832, 0.9945, 0.0141], ["N", 0.6687, 0.164, 0.0142], ["N", 0.8321, 0.494, 0.0139], ["N", 0.0011, 0.8282, 0.0137], ["N", 0.0014, 0.3305, 0.0157], ["Ga", 0.1664, 0.6662, 0.0572], ["Ga", 0.3336, 0.9997, 0.058], ["Ga", 0.1662, 0.166, 0.0576], ["Ga", 0.3344, 0.5012, 0.0587], ["Ga", 0.5005, 0.8328, 0.0581], ["Ga", 0.5007, 0.3328, 0.058], ["Ga", 0.6681, 0.6671, 0.0579], ["Ga", 0.8331, 0.999, 0.0578], ["Ga", 0.667, 0.1669, 0.0579], ["Ga", 0.8331, 0.4992, 0.0574], ["Ga", 0.0, 0.8321, 0.0574], ["Ga", 0.9999, 0.3333, 0.0585], ["N", 0.0, 0.5, 0.0722], ["N", 0.1667, 0.8333, 0.0722], ["N", 0.0, 0.0, 0.0722], ["N", 0.1667, 0.3333, 0.0722], ["N", 0.3333, 0.6667, 0.0722], ["N", 0.3333, 0.1667, 0.0722], ["N", 0.5, 0.5, 0.0722], ["N", 0.6667, 0.8333, 0.0722], ["N", 0.5, 0.0, 0.0722], ["N", 0.6667, 0.3333, 0.0722], ["N", 0.8333, 0.6667, 0.0722], ["N", 0.8333, 0.1667, 0.0722], ["Ga", 0.0, 0.5, 0.1159], ["Ga", 0.1667, 0.8333, 0.1159], ["Ga", 0.0, 0.0, 0.1159], ["Ga", 0.1667, 0.3333, 0.1159], ["Ga", 0.3333, 0.6667, 0.1159], ["Ga", 0.3333, 0.1667, 0.1159], ["Ga", 0.5, 0.5, 0.1159], ["Ga", 0.6667, 0.8333, 0.1159], ["Ga", 0.5, 0.0, 0.1159], ["Ga", 0.6667, 0.3333, 0.1159], ["Ga", 0.8333, 0.6667, 0.1159], ["Ga", 0.8333, 0.1667, 0.1159], ["N", 0.1667, 0.6667, 0.1302], ["N", 0.3333, 1.0, 0.1302], ["N", 0.1667, 0.1667, 0.1302], ["N", 0.3333, 0.5, 0.1302], ["N", 0.5, 0.8333, 0.1302], ["N", 0.5, 0.3333, 0.1302], ["N", 0.6667, 0.6667, 0.1302], ["N", 0.8333, 1.0, 0.1302], ["N", 0.6667, 0.1667, 0.1302], ["N", 0.8333, 0.5, 0.1302], ["N", 0.0, 0.8333, 0.1302], ["N", 1.0, 0.3333, 0.1302], ["Ga", 0.1667, 0.6667, 0.1739], ["Ga", 0.3333, 1.0, 0.1739], ["Ga", 0.1667, 0.1667, 0.1739], ["Ga", 0.3333, 0.5, 0.1739], ["Ga", 0.5, 0.8333, 0.1739], ["Ga", 0.5, 0.3333, 0.1739], ["Ga", 0.6667, 0.6667, 0.1739], ["Ga", 0.8333, 1.0, 0.1739], ["Ga", 0.6667, 0.1667, 0.1739], ["Ga", 0.8333, 0.5, 0.1739], ["Ga", 0.0, 0.8333, 0.1739], ["Ga", 1.0, 0.3333, 0.1739], ["N", 0.0, 0.5, 0.1882], ["N", 0.1667, 0.8333, 0.1882], ["N", 0.0, 0.0, 0.1882], ["N", 0.1667, 0.3333, 0.1882], ["N", 0.3333, 0.6667, 0.1882], ["N", 0.3333, 0.1667, 0.1882], ["N", 0.5, 0.5, 0.1882], ["N", 0.6667, 0.8333, 0.1882], ["N", 0.5, 0.0, 0.1882], ["N", 0.6667, 0.3333, 0.1882], ["N", 0.8333, 0.6667, 0.1882], ["N", 0.8333, 0.1667, 0.1882], ["Ga", 0.0, 0.5, 0.2318], ["Ga", 0.1667, 0.8333, 0.2318], ["Ga", 0.0, 0.0, 0.2318], ["Ga", 0.1667, 0.3333, 0.2318], ["Ga", 0.3333, 0.6667, 0.2318], ["Ga", 0.3333, 0.1667, 0.2318], ["Ga", 0.5, 0.5, 0.2318], ["Ga", 0.6667, 0.8333, 0.2318], ["Ga", 0.5, 0.0, 0.2318], ["Ga", 0.6667, 0.3333, 0.2318], ["Ga", 0.8333, 0.6667, 0.2318], ["Ga", 0.8333, 0.1667, 0.2318], ["N", 0.1667, 0.6667, 0.2461], ["N", 0.3333, 1.0, 0.2461], ["N", 0.1667, 0.1667, 0.2461], ["N", 0.3333, 0.5, 0.2461], ["N", 0.5, 0.8333, 0.2461], ["N", 0.5, 0.3333, 0.2461], ["N", 0.6667, 0.6667, 0.2461], ["N", 0.8333, 1.0, 0.2461], ["N", 0.6667, 0.1667, 0.2461], ["N", 0.8333, 0.5, 0.2461], ["N", 0.0, 0.8333, 0.2461], ["N", 1.0, 0.3333, 0.2461], ["H", 0.3333, 1.0, 0.2689], ["H", 0.1667, 0.1667, 0.2689], ["H", 0.3333, 0.5, 0.2689], ["H", 0.5, 0.8333, 0.2689], ["H", 0.6667, 0.6667, 0.2689], ["H", 0.6667, 0.1667, 0.2689], ["H", 0.8333, 0.5, 0.2689], ["H", 0.0, 0.8333, 0.2689], ["H", 1.0, 0.3333, 0.2689], ["O", 0.2779, 0.5655, 0.7241], ["Zr", 0.8466, 0.5261, 0.6999], ["O", 0.6638, 0.0853, 0.73], ["O", 0.1519, 0.3389, 0.6652], ["O", 0.7192, 0.3804, 0.8154], ["O", 0.6567, 0.4164, 0.9044], ["O", 0.3793, 0.1702, 0.6659], ["Zr", 0.6806, 0.126, 0.9306], ["O", 0.1849, 0.8692, 0.6679], ["Zr", 0.0832, 0.1865, 0.6957], ["O", 0.7822, 0.8542, 0.8467], ["O", 0.9801, 0.9549, 0.9587], ["Zr", 0.8147, 0.8898, 0.9255], ["O", 0.5014, 0.2972, 0.7343], ["O", 0.9107, 0.4421, 0.8543], ["O", 0.7755, 0.8167, 0.7819], ["O", 0.8257, 0.6296, 0.9581], ["Zr", 0.1591, 0.0171, 0.9321], ["O", 0.0427, 0.6086, 0.714], ["Zr", 0.0083, 0.6496, 0.8667], ["Zr", 0.6873, 0.9753, 0.6953], ["O", 0.7724, 0.2672, 0.78], ["O", 0.2402, 0.4678, 0.8015], ["Ga", 0.6576, 0.6743, 0.8619], ["O", 0.5965, 0.9756, 0.7917], ["Zr", 0.2221, 0.2712, 0.8845], ["O", 0.6521, 0.3077, 0.9564], ["O", 0.5052, 0.9928, 0.6687], ["O", 0.302, 0.6392, 0.6659], ["O", 0.1979, 0.6733, 0.8497], ["O", 0.0719, 0.8287, 0.8401], ["Zr", 0.9029, 0.247, 0.8673], ["O", 0.7195, 0.8204, 0.7247], ["O", 0.2, 0.966, 0.7804], ["O", 0.9801, 0.9087, 0.9005], ["O", 0.484, 0.6679, 0.8438], ["O", 0.2163, 0.1049, 0.8582], ["O", 0.5055, 0.5347, 0.7189], ["O", 0.9897, 0.0531, 0.8159], ["O", 0.0107, 0.6242, 0.909], ["Zr", 0.9082, 0.9465, 0.7483], ["Zr", 0.2446, 0.5858, 0.7677], ["Zr", 0.3043, 0.5889, 0.866], ["O", 0.968, 0.4541, 0.9589], ["O", 0.8882, 0.0727, 0.7171], ["O", 0.2697, 0.2292, 0.7112], ["Zr", 0.5954, 0.1432, 0.8157], ["O", 0.1038, 0.1394, 0.7545], ["Ga", 0.6791, 0.4238, 0.8561], ["O", 0.6581, 0.8027, 0.958], ["O", 0.849, 0.1633, 0.9599], ["O", 0.8753, 0.6938, 0.6695], ["O", 0.4614, 0.4969, 0.6649], ["O", 0.9983, 0.3032, 0.8262], ["Zr", 0.6623, 0.3694, 0.7627], ["Zr", 0.1013, 0.245, 0.7934], ["O", 0.0072, 0.1454, 0.8715], ["O", 0.073, 0.6188, 0.7943], ["Zr", 0.4806, 0.9607, 0.7511], ["Zr", 0.4585, 0.6578, 0.6943], ["O", 0.3336, 0.1698, 0.9591], ["Zr", 0.3742, 0.0632, 0.8717], ["O", 0.7405, 0.1084, 0.8401], ["O", 0.5613, 0.2236, 0.8566], ["O", 0.0316, 0.3284, 0.7131], ["O", 0.1153, 0.1834, 0.9254], ["O", 0.4863, 0.8319, 0.718], ["O", 0.2032, 0.8721, 0.9582], ["Ga", 0.0232, 0.8607, 0.6834], ["O", 0.3553, 0.0127, 0.7254], ["Zr", 0.8396, 0.4954, 0.9319], ["O", 0.6201, 0.8038, 0.6668], ["Zr", 0.7622, 0.9622, 0.8099], ["O", 0.4584, 0.6283, 0.7758], ["O", 0.3088, 0.2782, 0.7906], ["O", 0.2845, 0.4012, 0.8499], ["O", 0.3617, 0.7001, 0.9588], ["O", 0.505, 0.4974, 0.9608], ["O", 0.5583, 0.489, 0.847], ["Zr", 0.6312, 0.6479, 0.7539], ["O", 0.9544, 0.4714, 0.6649], ["O", 0.501, 0.0311, 0.9046], ["O", 0.3822, 0.7157, 0.9034], ["O", 0.3879, 0.9798, 0.8316], ["O", 0.5157, 0.9915, 0.9597], ["Zr", 0.4312, 0.4814, 0.8114], ["O", 0.3246, 0.7935, 0.7749], ["Zr", 0.2091, 0.8335, 0.807], ["Zr", 0.9314, 0.4219, 0.8066], ["O", 0.8096, 0.1217, 0.6665], ["O", 0.7907, 0.3603, 0.7276], ["O", 0.7619, 0.0225, 0.9092], ["O", 0.1188, 0.401, 0.8937], ["O", 0.4948, 0.1497, 0.7771], ["Zr", 0.8675, 0.234, 0.7421], ["O", 0.1859, 0.4007, 0.964], ["O", 0.3493, 0.1938, 0.904], ["O", 0.6547, 0.7162, 0.9034], ["O", 0.0286, 0.9072, 0.7219], ["O", 0.2354, 0.9145, 0.9025], ["Zr", 0.4809, 0.6378, 0.9328], ["O", 0.0393, 0.3795, 0.7694], ["O", 0.0212, 0.0154, 0.6661], ["O", 0.5899, 0.4883, 0.7841], ["O", 0.8728, 0.096, 0.7747], ["O", 0.84, 0.2981, 0.9092], ["O", 0.7564, 0.5657, 0.7376], ["Ga", 0.3586, 0.0057, 0.6843], ["Zr", 0.0024, 0.9627, 0.8541], ["Zr", 0.2988, 0.1437, 0.7544], ["O", 0.6609, 0.3938, 0.6712], ["Zr", 0.0356, 0.3202, 0.936], ["O", 0.3944, 0.453, 0.9088], ["Zr", 0.1229, 0.5106, 0.6911], ["Zr", 0.4716, 0.3551, 0.6928], ["O", 0.811, 0.6205, 0.8631], ["Zr", 0.3522, 0.8587, 0.9308], ["Zr", 0.4889, 0.3431, 0.9321]]}, "structure_after_r2scan": {"lattice_angstrom": [[9.567, 5.524, 0.0], [-9.567, 5.524, 0.0], [0.0, 0.0, 44.81]], "sites_fractional": [["Ga", 0.9898, 0.4967, 0.6246], ["Ga", 0.1693, 0.8391, 0.6258], ["Ga", 0.0006, 0.0068, 0.6248], ["Ga", 0.1662, 0.3386, 0.6244], ["Ga", 0.3287, 0.6679, 0.6248], ["Ga", 0.3372, 0.1692, 0.6254], ["Ga", 0.4951, 0.5039, 0.6248], ["Ga", 0.6621, 0.8332, 0.6262], ["Ga", 0.5042, 0.0044, 0.6273], ["Ga", 0.6643, 0.3445, 0.6301], ["Ga", 0.8365, 0.673, 0.6276], ["Ga", 0.8306, 0.1678, 0.6272], ["N", 0.1606, 0.6678, 0.6123], ["N", 0.3365, 0.0021, 0.6116], ["N", 0.1703, 0.1717, 0.6118], ["N", 0.3304, 0.5043, 0.6101], ["N", 0.4971, 0.8353, 0.6117], ["N", 0.4999, 0.3388, 0.6119], ["N", 0.6681, 0.6694, 0.6129], ["N", 0.8301, 0.9994, 0.6118], ["N", 0.6666, 0.1767, 0.6137], ["N", 0.8277, 0.5047, 0.612], ["N", 0.0019, 0.8387, 0.6122], ["N", 0.9956, 0.3326, 0.6112], ["Ga", 0.1658, 0.6668, 0.5683], ["Ga", 0.3343, 0.0002, 0.5683], ["Ga", 0.1677, 0.1675, 0.5681], ["Ga", 0.333, 0.5004, 0.5674], ["Ga", 0.4998, 0.834, 0.5683], ["Ga", 0.501, 0.3341, 0.5685], ["Ga", 0.6675, 0.6673, 0.5688], ["Ga", 0.8326, 0.9999, 0.5684], ["Ga", 0.6668, 0.1689, 0.5695], ["Ga", 0.8313, 0.5001, 0.5686], ["Ga", 1.0, 0.8335, 0.5685], ["Ga", 0.9989, 0.3326, 0.568], ["N", 0.0, 0.5, 0.5539], ["N", 0.1667, 0.8333, 0.5539], ["N", 0.0, 0.0, 0.5539], ["N", 0.1667, 0.3333, 0.5539], ["N", 0.3333, 0.6667, 0.5539], ["N", 0.3333, 0.1667, 0.5539], ["N", 0.5, 0.5, 0.5539], ["N", 0.6667, 0.8333, 0.5539], ["N", 0.5, 0.0, 0.5539], ["N", 0.6667, 0.3333, 0.5539], ["N", 0.8333, 0.6667, 0.5539], ["N", 0.8333, 0.1667, 0.5539], ["Ga", 0.0, 0.5, 0.5102], ["Ga", 0.1667, 0.8333, 0.5102], ["Ga", 0.0, 0.0, 0.5102], ["Ga", 0.1667, 0.3333, 0.5102], ["Ga", 0.3333, 0.6667, 0.5102], ["Ga", 0.3333, 0.1667, 0.5102], ["Ga", 0.5, 0.5, 0.5102], ["Ga", 0.6667, 0.8333, 0.5102], ["Ga", 0.5, 0.0, 0.5102], ["Ga", 0.6667, 0.3333, 0.5102], ["Ga", 0.8333, 0.6667, 0.5102], ["Ga", 0.8333, 0.1667, 0.5102], ["N", 0.1667, 0.6667, 0.4959], ["N", 0.3333, 1.0, 0.4959], ["N", 0.1667, 0.1667, 0.4959], ["N", 0.3333, 0.5, 0.4959], ["N", 0.5, 0.8333, 0.4959], ["N", 0.5, 0.3333, 0.4959], ["N", 0.6667, 0.6667, 0.4959], ["N", 0.8333, 1.0, 0.4959], ["N", 0.6667, 0.1667, 0.4959], ["N", 0.8333, 0.5, 0.4959], ["N", 0.0, 0.8333, 0.4959], ["N", 1.0, 0.3333, 0.4959], ["Ga", 0.1667, 0.6667, 0.4523], ["Ga", 0.3333, 1.0, 0.4523], ["Ga", 0.1667, 0.1667, 0.4523], ["Ga", 0.3333, 0.5, 0.4523], ["Ga", 0.5, 0.8333, 0.4523], ["Ga", 0.5, 0.3333, 0.4523], ["Ga", 0.6667, 0.6667, 0.4523], ["Ga", 0.8333, 1.0, 0.4523], ["Ga", 0.6667, 0.1667, 0.4523], ["Ga", 0.8333, 0.5, 0.4523], ["Ga", 0.0, 0.8333, 0.4523], ["Ga", 1.0, 0.3333, 0.4523], ["N", 0.0, 0.5, 0.438], ["N", 0.1667, 0.8333, 0.438], ["N", 0.0, 0.0, 0.438], ["N", 0.1667, 0.3333, 0.438], ["N", 0.3333, 0.6667, 0.438], ["N", 0.3333, 0.1667, 0.438], ["N", 0.5, 0.5, 0.438], ["N", 0.6667, 0.8333, 0.438], ["N", 0.5, 0.0, 0.438], ["N", 0.6667, 0.3333, 0.438], ["N", 0.8333, 0.6667, 0.438], ["N", 0.8333, 0.1667, 0.438], ["Ga", 0.0, 0.5, 0.3943], ["Ga", 0.1667, 0.8333, 0.3943], ["Ga", 0.0, 0.0, 0.3943], ["Ga", 0.1667, 0.3333, 0.3943], ["Ga", 0.3333, 0.6667, 0.3943], ["Ga", 0.3333, 0.1667, 0.3943], ["Ga", 0.5, 0.5, 0.3943], ["Ga", 0.6667, 0.8333, 0.3943], ["Ga", 0.5, 0.0, 0.3943], ["Ga", 0.6667, 0.3333, 0.3943], ["Ga", 0.8333, 0.6667, 0.3943], ["Ga", 0.8333, 0.1667, 0.3943], ["N", 0.1667, 0.6667, 0.38], ["N", 0.3333, 1.0, 0.38], ["N", 0.1667, 0.1667, 0.38], ["N", 0.3333, 0.5, 0.38], ["N", 0.5, 0.8333, 0.38], ["N", 0.5, 0.3333, 0.38], ["N", 0.6667, 0.6667, 0.38], ["N", 0.8333, 1.0, 0.38], ["N", 0.6667, 0.1667, 0.38], ["N", 0.8333, 0.5, 0.38], ["N", 0.0, 0.8333, 0.38], ["N", 1.0, 0.3333, 0.38], ["H", 0.3333, 1.0, 0.3573], ["H", 0.1667, 0.1667, 0.3573], ["H", 0.3333, 0.5, 0.3573], ["H", 0.5, 0.8333, 0.3573], ["H", 0.6667, 0.6667, 0.3573], ["H", 0.6667, 0.1667, 0.3573], ["H", 0.8333, 0.5, 0.3573], ["H", 0.0, 0.8333, 0.3573], ["H", 1.0, 0.3333, 0.3573], ["Ga", 0.998, 0.4919, 0.9993], ["Ga", 0.17, 0.8334, 0.9989], ["Ga", 0.9965, 0.992, 0.9997], ["Ga", 0.1725, 0.3377, 0.002], ["Ga", 0.3348, 0.6649, 0.9996], ["Ga", 0.3336, 0.1635, 0.0004], ["Ga", 0.5038, 0.4985, 0.0022], ["Ga", 0.6646, 0.8265, 0.9996], ["Ga", 0.5018, 0.9958, 0.0008], ["Ga", 0.6659, 0.3268, 0.9988], ["Ga", 0.8338, 0.6605, 0.9984], ["Ga", 0.8371, 0.164, 0.0011], ["N", 0.1657, 0.6631, 0.0126], ["N", 0.336, 0.9984, 0.0145], ["N", 0.1644, 0.1631, 0.0134], ["N", 0.3399, 0.5032, 0.0156], ["N", 0.5017, 0.8303, 0.0148], ["N", 0.5013, 0.3293, 0.0143], ["N", 0.6714, 0.665, 0.0145], ["N", 0.8318, 0.9937, 0.0139], ["N", 0.6686, 0.1636, 0.014], ["N", 0.8317, 0.4934, 0.0138], ["N", 0.0012, 0.8277, 0.0137], ["N", 0.0012, 0.33, 0.0156], ["Ga", 0.1663, 0.6662, 0.0571], ["Ga", 0.3336, 0.9996, 0.0579], ["Ga", 0.166, 0.166, 0.0576], ["Ga", 0.3344, 0.5012, 0.0585], ["Ga", 0.5005, 0.8329, 0.058], ["Ga", 0.5006, 0.3327, 0.0579], ["Ga", 0.6681, 0.6671, 0.0579], ["Ga", 0.833, 0.9989, 0.0577], ["Ga", 0.6669, 0.1668, 0.0577], ["Ga", 0.8329, 0.4992, 0.0573], ["Ga", 1.0, 0.832, 0.0574], ["Ga", 0.9999, 0.3333, 0.0584], ["N", 0.0, 0.5, 0.0722], ["N", 0.1667, 0.8333, 0.0722], ["N", 0.0, 0.0, 0.0722], ["N", 0.1667, 0.3333, 0.0722], ["N", 0.3333, 0.6667, 0.0722], ["N", 0.3333, 0.1667, 0.0722], ["N", 0.5, 0.5, 0.0722], ["N", 0.6667, 0.8333, 0.0722], ["N", 0.5, 0.0, 0.0722], ["N", 0.6667, 0.3333, 0.0722], ["N", 0.8333, 0.6667, 0.0722], ["N", 0.8333, 0.1667, 0.0722], ["Ga", 0.0, 0.5, 0.1159], ["Ga", 0.1667, 0.8333, 0.1159], ["Ga", 0.0, 0.0, 0.1159], ["Ga", 0.1667, 0.3333, 0.1159], ["Ga", 0.3333, 0.6667, 0.1159], ["Ga", 0.3333, 0.1667, 0.1159], ["Ga", 0.5, 0.5, 0.1159], ["Ga", 0.6667, 0.8333, 0.1159], ["Ga", 0.5, 0.0, 0.1159], ["Ga", 0.6667, 0.3333, 0.1159], ["Ga", 0.8333, 0.6667, 0.1159], ["Ga", 0.8333, 0.1667, 0.1159], ["N", 0.1667, 0.6667, 0.1302], ["N", 0.3333, 1.0, 0.1302], ["N", 0.1667, 0.1667, 0.1302], ["N", 0.3333, 0.5, 0.1302], ["N", 0.5, 0.8333, 0.1302], ["N", 0.5, 0.3333, 0.1302], ["N", 0.6667, 0.6667, 0.1302], ["N", 0.8333, 1.0, 0.1302], ["N", 0.6667, 0.1667, 0.1302], ["N", 0.8333, 0.5, 0.1302], ["N", 0.0, 0.8333, 0.1302], ["N", 1.0, 0.3333, 0.1302], ["Ga", 0.1667, 0.6667, 0.1739], ["Ga", 0.3333, 1.0, 0.1739], ["Ga", 0.1667, 0.1667, 0.1739], ["Ga", 0.3333, 0.5, 0.1739], ["Ga", 0.5, 0.8333, 0.1739], ["Ga", 0.5, 0.3333, 0.1739], ["Ga", 0.6667, 0.6667, 0.1739], ["Ga", 0.8333, 1.0, 0.1739], ["Ga", 0.6667, 0.1667, 0.1739], ["Ga", 0.8333, 0.5, 0.1739], ["Ga", 0.0, 0.8333, 0.1739], ["Ga", 1.0, 0.3333, 0.1739], ["N", 0.0, 0.5, 0.1882], ["N", 0.1667, 0.8333, 0.1882], ["N", 0.0, 0.0, 0.1882], ["N", 0.1667, 0.3333, 0.1882], ["N", 0.3333, 0.6667, 0.1882], ["N", 0.3333, 0.1667, 0.1882], ["N", 0.5, 0.5, 0.1882], ["N", 0.6667, 0.8333, 0.1882], ["N", 0.5, 0.0, 0.1882], ["N", 0.6667, 0.3333, 0.1882], ["N", 0.8333, 0.6667, 0.1882], ["N", 0.8333, 0.1667, 0.1882], ["Ga", 0.0, 0.5, 0.2318], ["Ga", 0.1667, 0.8333, 0.2318], ["Ga", 0.0, 0.0, 0.2318], ["Ga", 0.1667, 0.3333, 0.2318], ["Ga", 0.3333, 0.6667, 0.2318], ["Ga", 0.3333, 0.1667, 0.2318], ["Ga", 0.5, 0.5, 0.2318], ["Ga", 0.6667, 0.8333, 0.2318], ["Ga", 0.5, 0.0, 0.2318], ["Ga", 0.6667, 0.3333, 0.2318], ["Ga", 0.8333, 0.6667, 0.2318], ["Ga", 0.8333, 0.1667, 0.2318], ["N", 0.1667, 0.6667, 0.2461], ["N", 0.3333, 1.0, 0.2461], ["N", 0.1667, 0.1667, 0.2461], ["N", 0.3333, 0.5, 0.2461], ["N", 0.5, 0.8333, 0.2461], ["N", 0.5, 0.3333, 0.2461], ["N", 0.6667, 0.6667, 0.2461], ["N", 0.8333, 1.0, 0.2461], ["N", 0.6667, 0.1667, 0.2461], ["N", 0.8333, 0.5, 0.2461], ["N", 0.0, 0.8333, 0.2461], ["N", 1.0, 0.3333, 0.2461], ["H", 0.3333, 1.0, 0.2689], ["H", 0.1667, 0.1667, 0.2689], ["H", 0.3333, 0.5, 0.2689], ["H", 0.5, 0.8333, 0.2689], ["H", 0.6667, 0.6667, 0.2689], ["H", 0.6667, 0.1667, 0.2689], ["H", 0.8333, 0.5, 0.2689], ["H", 0.0, 0.8333, 0.2689], ["H", 1.0, 0.3333, 0.2689], ["O", 0.2768, 0.5705, 0.724], ["Zr", 0.8446, 0.5297, 0.6998], ["O", 0.6641, 0.091, 0.7301], ["O", 0.1501, 0.3427, 0.6651], ["O", 0.7206, 0.3842, 0.8171], ["O", 0.6549, 0.4142, 0.9042], ["O", 0.3805, 0.1742, 0.6659], ["Zr", 0.6775, 0.1215, 0.93], ["O", 0.1855, 0.8738, 0.6679], ["Zr", 0.0804, 0.1909, 0.6956], ["O", 0.7802, 0.8574, 0.8464], ["O", 0.9802, 0.9532, 0.9587], ["Zr", 0.8126, 0.8852, 0.9257], ["O", 0.5, 0.3035, 0.7343], ["O", 0.9177, 0.4507, 0.8545], ["O", 0.7737, 0.8236, 0.7818], ["O", 0.8243, 0.6294, 0.9579], ["Zr", 0.1576, 0.0147, 0.9319], ["O", 0.0409, 0.6147, 0.7136], ["Zr", 0.0099, 0.6576, 0.8675], ["Zr", 0.6879, 0.9808, 0.6956], ["O", 0.7752, 0.2782, 0.7801], ["O", 0.241, 0.4772, 0.803], ["Ga", 0.6577, 0.6781, 0.8617], ["O", 0.5974, 0.9835, 0.7918], ["Zr", 0.221, 0.2702, 0.8845], ["O", 0.65, 0.3072, 0.9563], ["O", 0.5059, 0.9973, 0.6687], ["O", 0.3018, 0.644, 0.666], ["O", 0.1966, 0.679, 0.8494], ["O", 0.0693, 0.8323, 0.8395], ["Zr", 0.9086, 0.2565, 0.8672], ["O", 0.7195, 0.8263, 0.7249], ["O", 0.2044, 0.9729, 0.78], ["O", 0.9786, 0.9078, 0.9002], ["O", 0.4811, 0.6705, 0.8434], ["O", 0.2144, 0.1054, 0.8582], ["O", 0.506, 0.5413, 0.719], ["O", 0.9902, 0.0575, 0.8155], ["O", 0.0079, 0.6229, 0.9095], ["Zr", 0.9077, 0.953, 0.7486], ["Zr", 0.2462, 0.5908, 0.768], ["Zr", 0.3002, 0.5892, 0.8648], ["O", 0.9662, 0.452, 0.9589], ["O", 0.8879, 0.0791, 0.7174], ["O", 0.2679, 0.2338, 0.7106], ["Zr", 0.5964, 0.1506, 0.8162], ["O", 0.1037, 0.1451, 0.7545], ["Ga", 0.6763, 0.4266, 0.8574], ["O", 0.6555, 0.7987, 0.9581], ["O", 0.8477, 0.1623, 0.9597], ["O", 0.8762, 0.6982, 0.6694], ["O", 0.4603, 0.5011, 0.665], ["O", 0.9993, 0.3089, 0.8258], ["Zr", 0.661, 0.3741, 0.7627], ["Zr", 0.1013, 0.2508, 0.7936], ["O", 0.0052, 0.1468, 0.8712], ["O", 0.0733, 0.6247, 0.7935], ["Zr", 0.4808, 0.967, 0.7513], ["Zr", 0.4585, 0.6637, 0.6947], ["O", 0.3303, 0.1678, 0.9592], ["Zr", 0.3711, 0.0612, 0.8716], ["O", 0.7434, 0.1178, 0.84], ["O", 0.5553, 0.2253, 0.8568], ["O", 0.0308, 0.3339, 0.7131], ["O", 0.1118, 0.1808, 0.9251], ["O", 0.4861, 0.8381, 0.7181], ["O", 0.2029, 0.8707, 0.958], ["Ga", 0.0239, 0.8646, 0.6839], ["O", 0.3554, 0.0187, 0.7254], ["Zr", 0.8375, 0.4932, 0.9321], ["O", 0.6207, 0.8091, 0.667], ["Zr", 0.7614, 0.9695, 0.81], ["O", 0.4573, 0.6304, 0.7754], ["O", 0.3077, 0.2851, 0.7902], ["O", 0.285, 0.4006, 0.8501], ["O", 0.3602, 0.6978, 0.9587], ["O", 0.5037, 0.495, 0.9608], ["O", 0.5587, 0.4939, 0.8468], ["Zr", 0.6322, 0.6531, 0.7542], ["O", 0.9538, 0.4742, 0.6649], ["O", 0.4979, 0.0251, 0.904], ["O", 0.3757, 0.7079, 0.9031], ["O", 0.3875, 0.9846, 0.831], ["O", 0.5136, 0.9898, 0.9593], ["Zr", 0.4308, 0.4851, 0.8113], ["O", 0.3268, 0.7987, 0.7751], ["Zr", 0.2085, 0.8375, 0.8067], ["Zr", 0.9338, 0.4303, 0.807], ["O", 0.8135, 0.1249, 0.6666], ["O", 0.7875, 0.3631, 0.7272], ["O", 0.7578, 0.0161, 0.9099], ["O", 0.116, 0.3991, 0.8935], ["O", 0.4982, 0.1585, 0.777], ["Zr", 0.8676, 0.2411, 0.7425], ["O", 0.1855, 0.3971, 0.9635], ["O", 0.3455, 0.1891, 0.9043], ["O", 0.651, 0.7141, 0.9033], ["O", 0.0271, 0.912, 0.7221], ["O", 0.2315, 0.9096, 0.9019], ["Zr", 0.4773, 0.6329, 0.9326], ["O", 0.0419, 0.3857, 0.7695], ["O", 0.0225, 0.0193, 0.6662], ["O", 0.5909, 0.4935, 0.7842], ["O", 0.8722, 0.1028, 0.775], ["O", 0.8369, 0.2955, 0.909], ["O", 0.7553, 0.5703, 0.7373], ["Ga", 0.3593, 0.0103, 0.6845], ["Zr", 0.0002, 0.9661, 0.8538], ["Zr", 0.2976, 0.1501, 0.7541], ["O", 0.6593, 0.3981, 0.6708], ["Zr", 0.0337, 0.3172, 0.936], ["O", 0.3927, 0.4472, 0.9093], ["Zr", 0.1226, 0.5166, 0.6913], ["Zr", 0.4701, 0.36, 0.693], ["O", 0.8108, 0.6238, 0.8637], ["Zr", 0.3488, 0.8537, 0.9304], ["Zr", 0.4858, 0.3389, 0.9323]]}, "definitions": "The barrier for holes is the channel's valence edge less the insulator's, and that for electrons is the insulator's conduction edge less the channel's. By our own rule, the glass's valence edge passes over one filled level for every 20 anions, which in oxides usually puts it 0.2 to 0.7 eV under the highest, and with nitrogen can put it further. Its conduction edge passes over up to as many empty levels that are spread over fewer than ten atoms.", "run_times": ["r²SCAN and HSE06 on the channel's crystal (4 atoms): 11 s on 16 vCPUs (Intel Xeon).", "melt, quench and vibrations of the glass with PET-MAD, 6 runs (103 atoms): 2,707 to 3,228 s each on 4 vCPUs (AMD EPYC).", "r²SCAN relaxation of the glass in the DFT code, 6 runs (103 atoms): 132 to 308 s each on 16 vCPUs (AMD EPYC).", "levels of the glass in the DFT code, once with HSE06 and twice with dielectric-dependent PBE0, 6 runs (103 atoms): 269 to 403 s each on 16 vCPUs (AMD EPYC, Intel Xeon).", "melt and quench of the insulator on the channel with PET-MAD, 10 runs (286 atoms): 1,227 to 2,098 s each on 16 vCPUs (AMD EPYC).", "r²SCAN relaxation of the stack in the DFT code, 10 runs (376 atoms): 314 to 930 s each on 16 vCPUs (Intel Xeon)."]}